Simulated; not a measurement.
{"formula": "FePt", "space_group": "C2/m", "property": "relaxed structure and formation energy", "method": {"name": "r²SCAN", "program": "our DFT code", "known_error": "On magnetic metals in our tests, it missed measured formation enthalpies by 0.08 eV per atom and volumes by 2% on average. Its competing phases and elements may have used any of our builds. Put on one zero, their energies agreed within 0.13 meV per atom in nine of ten, but about one magnetic run in fifty ended in another state."}, "notes": ["A learned potential took the relaxation's first steps, and DFT finished it. No distortion of lower symmetry was looked for, except any that an order of spins or orbitals brings, so the crystal may be unstable against one.", "The values with spin–orbit coupling rest on a further run, with no atom moved and the spins started along c. All the others leave it out. In our tests on six compounds, our DFT code and VASP differed by 0.01 eV per atom on average in the coupling's effect on the formation energy.", "The hull is built from a list of measured and predicted phases of these elements, in the same method. Most of those were relaxed by a learned potential and then loosely by DFT, which in a few left the potential's cell as it was.", "In our tests the cohesive energies of 22 transition metals missed by 0.4 eV per atom on average, and a compound carries its elements' errors in proportion.", "The states at the Fermi level are averaged over about 0.1 eV.", "The formation energy is relative to ferromagnetic bcc Fe and fcc Pt.", "r²SCAN puts the magnetic metals Cr, Fe and Co too low in energy beside many of their compounds, so one that has been made can seem unstable, most of all where that element is among its competing phases. In our tests, the formation energies of CoSb, Co₂P, Zr₂Co, HfCo₂, FeGe, FeSi and Cr₃Si lay about 0.1 to 0.2 eV per atom above measured ones, but those of Pt's alloys with Cr or Fe (CrPt₃, FePt, FePt₃ and Fe₃Pt) lay about as far below.", "r²SCAN can give a metal moments that are too large, or that the real one lacks, and can choose the wrong order."], "values": {"formation_energy_eV_per_atom": -0.278, "energy_above_hull_meV_per_atom": 63, "cohesive_energy_eV_per_atom": 5.45, "band_gap_eV": 0.0, "states_at_fermi_level_per_eV_per_atom": 0.65, "unenhanced_sommerfeld_coefficient_mJ_per_K2_per_mol_of_atoms": 1.54, "density_g_per_cm3": 14.89, "volume_Å3_per_atom": 14.0, "magnetic_order": "ferromagnetic", "kind_of_order_is_decided_in_this_method": true, "net_moment_μB_per_formula_unit": 3.51, "formation_energy_with_spin_orbit_eV_per_atom": -0.264, "band_gap_with_spin_orbit_eV": 0.0, "states_at_fermi_level_with_spin_orbit_per_eV_per_atom": 0.66, "dimensions_of_bonding": 3, "is_polar": false, "nearest_neighbours_Å": {"Fe–Pt": 2.59}, "neighbours": {"Fe": "7 Pt at 2.59 to 2.73 Å and 5 Fe (2 at 2.73, 1 at 2.77 and 2 at 2.80 Å) [cuboctahedron]", "Pt": "7 Fe at 2.59 to 2.73 Å and 5 Pt (2 at 2.73, 2 at 2.81 and 1 at 2.83 Å) [cuboctahedron]"}, "lowest_mixture_of_other_formulas": [{"formula": "Fe3Pt2", "space_group": "P4/mmm", "share_of_atoms": 0.556, "formation_energy_eV_per_atom": -0.271, "structure_is_by_analogy": true}, {"formula": "Fe3Pt5", "space_group": "Cmmm", "share_of_atoms": 0.444, "formation_energy_eV_per_atom": -0.318, "structure_is_from": "Alexandria"}], "energy_above_that_mixture_meV_per_atom": 13}, "measured": ["Measured on PtFe (P4/mmm): band gap 0 eV (metallic, no gap).", "Measured on PtFe (P4/mmm): density 15.5 g/cm³ (equiatomic permanent-magnet alloy).", "Measured on PtFe (tetraferroplatinum, tetragonal, P4/mmm): density 15.16 g/cm³.", "Measured on FePt (P4/mmm): formation enthalpy -46 kJ/mol (high-temperature direct synthesis calorimetry).", "Measured on FePt (P4/mmm): formation enthalpy -0.238 eV per atom (give or take 0.02).", "Measured on FePt (P4/mmm): formation enthalpy -45.9 kJ/mol, or -0.238 eV per atom (give or take 0.02).", "Measured on FePt (L1_0, P4/mmm): saturation moment per atom 1.7 μB (approximate value, magnetometry).", "Measured on FePt (P4/mmm): volume 13.80 Å³/atom (diffraction).", "Measured on FePt (P4/mmm): volume 13.70 Å³/atom (diffraction)."], "structure": {"cell": {"a": 8.945, "b": 2.727, "c": 4.655, "beta": 99.57}, "sites": [["Fe", "4i", 0.123, 0, 0.3547], ["Pt", "4i", 0.3759, 0, 0.1531]], "relaxed_in": "r²SCAN", "before_relaxation": {"source": "a calculated one from the Alexandria database", "space_group": "C2/m", "cell": {"a": 9.011, "b": 2.753, "c": 4.656, "beta": 102.96}, "sites": [["Fe", "4i", 0.1323, 0, 0.3618], ["Pt", "4i", 0.3809, 0, 0.1512]]}}, "notes_on_the_results": {"notes": ["The crystal lies 63 meV per atom above another structure of this formula, a measured one (COD 1540807) in space group P4/mmm. That structure has a formation energy of −0.341 eV per atom and 13.9 Å³ per atom, and is listed with 2 atoms in its primitive cell. On its own mesh of k-points, that structure's gap is zero in r²SCAN."]}, "run_times": {"relaxation_and_ground_state": ["The learned potential PET-OMat, first guess at the structure, which DFT may not use (4 atoms): 11 s on 4 vCPUs (AMD EPYC).", "Our DFT code, r²SCAN single point, 9 runs (4 atoms): from 7 s (160 k-points, spin-polarised) to 18 s (900 k-points, spin-polarised, light settings) on 4 vCPUs (AMD EPYC), summing to 2.1 min.", "Our DFT code, r²SCAN single point, 13 runs (spin-polarised): from 7 s (8 atoms, 450 k-points, light settings) to 21 s (16 atoms, 240 k-points, light settings) on 16 vCPUs (AMD EPYC), summing to 2.3 min.", "Our DFT code, r²SCAN relaxation, 5 runs (spin-polarised): from 15 s (4 atoms, 756 k-points, 7 steps) to 55 s (4 atoms, 3,960 k-points, 7 steps) on 16 vCPUs (AMD EPYC), summing to 2.3 min.", "Our DFT code, r²SCAN single point with band energies, 2 runs (4 atoms, 3,960 k-points, bands at 457 k-points, spin-polarised): 23 to 27 s each on 16 vCPUs (AMD EPYC).", "Our DFT code, r²SCAN single point with density of states (4 atoms, 3,072 k-points, spin-polarised): 23 s on 16 vCPUs (AMD EPYC).", "Our DFT code, r²SCAN+SOC single point with density of states (4 atoms, 3,072 k-points): 53 s on 16 vCPUs (AMD EPYC).", "Together these used 2.0 vCPU-hours."]}}